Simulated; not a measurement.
{"formula": "RbCe2SbS8", "space_group": "Cm", "property": "spin–orbit splittings at the band edges", "method": {"name": "r²SCAN with spin–orbit coupling", "program": "dft", "known_error": "In our tests on 11 semiconductors with no atom heavier than tellurium, r²SCAN's split-off energies were typically 5% under the measured ones (in Carrier and Wei, arXiv:cond-mat/0403409), while its gaps are usually too narrow, and its spin splittings have had only one test against measurement (Sakano et al., arXiv:1205.3005)."}, "notes": ["The bands, and so the gap, were made self-consistent with spin–orbit coupling, with no atom moved.", "Coordinates of k are in the reciprocal axes of the conventional cell.", "The remaining notes are on the crystal's structure and ground state.", "r²SCAN leaves the 4f electron of trivalent Ce at the Fermi level, which can make an insulator a metal. A partly filled 4f shell has several states in r²SCAN, and a calculation can end in one that is up to 0.1 eV per atom above the lowest.", "Without spin–orbit coupling, a narrow gap in r²SCAN+rVV10 of a compound of Sb, Te, Hg or Tl can be too wide as well as too narrow.", "With spin–orbit coupling a gap in r²SCAN+rVV10 is usually too narrow, so it needn't be nearer the real one than the gap without."], "caution": "The crystal's structure or ground state is in some doubt; see the notes after the results.", "structure": {"cell": {"a": 8.073, "b": 11.211, "c": 7.159, "beta": 106.63}, "sites": [["Rb", "2a", 0, 0, 0], ["Ce", "4b", 0.1308, 0.2497, 0.5331], ["Sb", "2a", 0.4579, 0, 0.839], ["S", "2a", 0.1622, 0, 0.6198], ["S", "2a", 0.6434, 0, 0.6225], ["S", "4b", 0.3208, 0.167, 0.2809], ["S", "4b", 0.3156, 0.3502, 0.293], ["S", "4b", 0.4487, 0.238, 0.8012]], "relaxed_in": "r²SCAN+rVV10", "starting_structure": "a guess, made by putting other elements into another crystal's structure, and relaxing or resizing it with learned potentials"}, "values": {"r²SCAN_gap_without_the_coupling_eV": 1.1, "r²SCAN_gap_with_the_coupling_eV": 0.96, "valence_top_at": "near k = (0.21, 0.38, 0.33)", "conduction_bottom_at": "near k = (0, 1, 0.25)", "valence_spin_splitting_meV": 33, "conduction_spin_splitting_meV": 2}, "ground_state": {"method": "r²SCAN+rVV10", "program": "dft", "energy_above_hull_meV_per_atom": 4, "magnetic_order": "none"}, "notes_on_the_results": {"notes": ["Without the coupling, the conduction edge at the zone-boundary point k = (0, 1, 0) has three levels within 82 meV. With it, the second pair of levels there lies 122 meV higher than the first, and the third 172 meV higher. The closest fit to one threefold level has a split-off energy of 135 meV. That doesn't count as a value, since they may be unrelated f levels of Ce.", "Without the coupling, the valence edge isn't a threefold level that lies clear of the other bands, so it gets no split-off energy.", "Spins at the valence edge: the band's two branches lie 33 meV apart. The edge is a valley away from the k-points at which time reversal makes them meet, so it has no linear coefficient. Of such points the band comes nearest to the edge at the zone-boundary point k = (0, 0, 0.5), 22 meV lower, near which its branches part by 2αk, with α of 0.20 eV Å along [0 1 0] and next to nothing across it.", "Spins at the conduction edge: the band's two branches lie 1.6 meV apart. The edge is a valley away from the k-points at which time reversal makes them meet, so it has no linear coefficient.", "The remaining notes are on the crystal's structure and ground state.", "Its Ce comes out tetravalent, with no moment, which is doubtful in a compound without N, O, F or Cl: in our tests Ce was trivalent in all 30 such compounds that had a gap and a measured structure, though most of their formulas ask for that. So the real crystal, if it exists, may have moments on Ce, and then a narrower gap or none, whatever the method's usual error."]}, "run_times": {"this_property": ["r²SCAN single point, 2 runs (12 atoms): 16 s (36 k-points) and 40 s (128 k-points) on 4 vCPUs (Intel Xeon).", "r²SCAN single point with band energies, 2 runs (12 atoms, 36 k-points): 7 s (bands at 85 k-points) and 9 s (bands at 54 k-points) on 16 vCPUs (AMD EPYC).", "r²SCAN single point with band energies (12 atoms, 36 k-points, bands at 15 k-points): 29 s on 4 vCPUs (Intel Xeon).", "r²SCAN+SOC single point with band energies (12 atoms, 36 k-points, with a search for the band edges over many further k-points): 71 s on 16 vCPUs (Intel Xeon).", "Together these used 29 vCPU-minutes."]}}